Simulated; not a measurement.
{"step": "acac* → CH3C(CH)O* + CH3CO*", "abbreviations": {"acac": "acetylacetonate, C5H7O2"}, "face": "RhAl(110)", "about": "Part of a network of reactions for the thermal atomic layer deposition of RhAl on itself. The slab was cut from the crystal at rev-vdW-DF2's lattice (a = 2.990 Å), and is 6.4 Å thick, with its lowest 50% of atoms held and Al and Rh outermost. In rev-vdW-DF2 it had the lowest surface energy of 8 endings of 5 low-index faces that aren't polar, each in its smallest cell, at chemical potentials midway between those of the film's equilibria with its two neighbouring solids. In rev-vdW-DF2's tests of this slab with Cl, CO and an adatom, a finer k-mesh than the energies' moved an energy of adsorption by up to 0.04 eV (2.3%), a wider cell (where the site was the same) by 0.009 eV (0.5%), and more held layers by 0.06 eV (3.7%), where the percentages are of those energies' mean size.", "method": "Plane-wave PAW DFT in our DFT code. rev-vdW-DF2 made the structures and vibrations, from starts that learned potentials proposed, and r²SCAN+rVV10, optB88-vdW and RPBE are single points on those structures. optB88-vdW is close kin to rev-vdW-DF2, so their agreement shows little, and RPBE has no dispersion, so it binds large fragments too weakly. A star marks what is adsorbed. Each fragment is alone in its cell on a clean face, where a film that grows is crowded and rough. Energies are electronic, with no zero-point energy unless they say so. The slab is Al32Rh32, with its lowest 32 atoms held, in a cell of 1.01 nm² by 25 Å, with a dipole correction. Its k-mesh is 2×2 shifted for structures and 3×3 for energies, which are extrapolated from a Gaussian smearing of 0.2 eV. Each energy had a search for lower electronic states. rev-vdW-DF2's also tested for a magnet, and the other methods have spin only where it found one. Wavenumbers are with the slab held still, so by the reduced mass the stretch of a bond to one of its atoms is too low, by up to about half where that atom is much the lighter. Reactants and products are each at their lowest found, and apart, from runs that aren't among those timed here. Atoms count as bonded within 1.22 times the sum of their covalent radii plus 0.1 Å, and hollows of different stacking aren't told apart.", "search": "The learned potential PET-MAD began 18 scans and 40 guesses with the bonds half made, and refined the lowest, which it also tried at 24 other places. Another learned potential climbed from 32 copies of the lowest tops. DFT tried 2 of the lowest paths, and a lower one may exist. Moves between sites and conformers are taken to be faster than the step. One calculator jumped between all these structures, which is the likely cause of any warning on its trajectory's energy.", "known_errors": ["Against 15 barriers of small molecules on Ru, Rh, Ir and NiAl, derived from measurements (three are those of functionals that match molecular beams, one of them RPBE), the mean absolute error was 0.41 eV (46% of the mean size) in rev-vdW-DF2, 0.50 (55%) in r²SCAN+rVV10, 0.35 (39%) in optB88-vdW and 0.16 (18%) in RPBE. On average rev-vdW-DF2 put the 7 from the gas 0.56 eV (77%) too low, the 5 splittings on the surface 0.29 eV (31%) too low and the 3 recombinations 0.28 eV (22%) too high. In rev-vdW-DF2, 29 differences between them of over 0.2 eV (0.87 on average) were 58% off, and 86% had the right sign. So rev-vdW-DF2 missed our pass mark (0.2 eV and 25%, with differences under 50% off and 85% right in sign). RPBE met it. Trends between faces are barely tested. No measured case had a halogen, a precursor or a large ligand, or was on Mo or a silicide.", "A random 162 steps were searched again on PET-MAD alone, about three times as hard and from another seed. In rev-vdW-DF2 its top was over 0.1 eV lower (about 14% of a typical barrier) in 24, and that much higher in 11. Only 10 of the lower ones were converged saddles that lead to the products, and those were at most 0.5 eV lower.", "As a test of the program alone, VASP made r²SCAN+rVV10 single points on the same structures for 1099 steps of smaller fragments without spin. Its barriers differed from our DFT code's by a mean 0.004 eV (0.6% of their mean size), and by at most 0.03."], "outcome": "The top is a saddle that was converged on DFT's forces, with a negative curvature along its mode. DFT relaxations from its two sides gave the structures before and after it. Those could stop at 0.05 eV/Å, so either may be a shelf and no true minimum.", "top_above_the_reactants_eV": {"rev-vdW-DF2": 0.65, "r²SCAN+rVV10": 0.63, "optB88-vdW": 0.62, "RPBE": 0.47, "range": "0.18 eV, 30% of their mean size (0.03 eV without RPBE)"}, "reaction_energy_eV": {"rev-vdW-DF2": 0.08, "r²SCAN+rVV10": -0.03, "optB88-vdW": 0.06, "RPBE": -0.17, "range": "0.25 eV, of values near zero (0.11 eV without RPBE)", "signs": "differ, but only by RPBE's"}, "rates": {"about": "By transition-state theory, at kT/h over the highest in free energy of the top and the two sides, with no tunnelling, diffusion or count of equivalent paths. Where two fragments meet, a constant is per site, and is to be multiplied by both coverages. The adsorbate's atoms vibrate harmonically on a rigid slab, with imaginary modes and those under 50 cm⁻¹ raised to that, which understates the entropy of what is loosely bound.", "°C": [200, 300, 400], "forward": {"rev-vdW-DF2_zero_point_change_to_the_top_eV": -0.05, "rev-vdW-DF2_prefactor_over_the_top_at_300_°C_per_s": "1.8e+13", "log10_rate_constant_per_s": {"rev-vdW-DF2": [6.8, 8.0, 8.8], "r²SCAN+rVV10": [7.0, 8.2, 9.0], "optB88-vdW": [7.1, 8.3, 9.0], "RPBE": [8.7, 9.5, 10.1], "range": [1.9, 1.5, 1.3], "range_without_RPBE": [0.3, 0.3, 0.2]}}, "backward": {"rev-vdW-DF2_zero_point_change_to_the_top_eV": 0.01, "rev-vdW-DF2_prefactor_over_the_top_at_300_°C_per_s": "1.1e+12", "log10_rate_constant_per_s": {"rev-vdW-DF2": [5.9, 7.0, 7.7], "r²SCAN+rVV10": [4.9, 6.1, 7.0], "optB88-vdW": [6.0, 7.0, 7.7], "RPBE": [5.1, 6.3, 7.1], "range": [1.1, 0.9, 0.7], "range_without_RPBE": [1.1, 0.9, 0.7]}}}, "in_rev-vdW-DF2": {"apart": {"acac*": "O to 1 Al; C to 1 Rh (×2); O to 1 Al and 1 Rh", "CH3CO*": "C to 1 Al and 1 Rh; O to 1 Al", "CH3C(CH)O*": "C to 1 Al and 1 Rh; O to 1 Al and 1 Rh"}, "along_the_path": {"before": {"eV_against_the_top_on_the_structures_mesh": -0.49, "parting_C7–C9_Å": 1.48, "bonded": "O to 1 Al (×2); C to 1 Rh (×2)"}, "top": {"eV_against_the_top_on_the_structures_mesh": 0.0, "parting_C7–C9_Å": 2.08, "bonded": "O to 1 Al (×2); C to 1 Al and 1 Rh (×2)"}, "after": {"eV_against_the_top_on_the_structures_mesh": -0.02, "parting_C7–C9_Å": 2.35, "bonded": "O to 1 Al (×2); C to 1 Al and 1 Rh (×2)"}}, "at_the_top": {"bonds_to_the_slab_Å": {"O6–Al(s)": [1.87], "C7–Al(s)": [2.16], "C7–Rh(s)": [2.18], "C9–Rh(s)": [2.04], "C9–Al(s)": [2.53], "O14–Al(s)": [1.91]}, "own_bonds_Å": {"C1–C5": 1.5, "C5–O6": 1.3, "C5–C7": 1.41, "C9–C10": 1.5, "C9–O14": 1.29}, "bader_charge_e": -1.6, "bader_charges_e": {"C1": 0.02, "C5": 0.7, "O6": -1.31, "C7": -0.58, "C9": 0.61, "C10": 0.01, "O14": -1.28}, "work_function_eV": {"clean": 5.05, "with_it": 4.25}, "d_band_centre_of_the_bonded_atoms_when_clean_eV": -1.61, "largest_move_of_a_slab_atom_Å": 0.21, "wavenumbers_cm-1": "165i 65 84 114 129 161 177 219 247 265 298 317 353 448 542 555 595 641 868 911 940 979 989 998 1074 1122 1304 1333 1334 1347 1373 1406 1412 1418 1441 2910 2938 2968 3001 3008 3048 3052", "structure_Å": "C1 0.00 0.00 3.73; H2 -0.74 0.81 3.59; H3 -0.44 -0.71 4.45; H4 0.92 0.43 4.14; C5 0.23 -0.69 2.42; O6 -0.77 -1.39 1.97; C7 1.42 -0.54 1.70; H8 2.21 0.03 2.21; C9 2.58 -2.26 1.82; C10 1.97 -3.09 2.92; H11 0.89 -3.21 2.81; H12 2.23 -2.66 3.90; H13 2.45 -4.09 2.88; O14 3.83 -1.96 1.98; Al(s) -0.84 -1.87 0.16; Al(s) 0.88 0.66 -0.02; Rh(s) 1.82 -1.83 -0.02; Al(s) 4.47 -1.83 0.19"}}, "run_times": ["a search for a fragment's poses with the learned potential PET-MAD (78 atoms): 558 s on 16 vCPUs (Intel Xeon).", "a search for a step's saddles with the learned potential PET-MAD (78 atoms): 932 s on 16 vCPUs (AMD EPYC).", "rev-vdW-DF2 search for a saddle and its ends in our DFT code, with the learned potential PET-MAD choosing the steps (78 atoms): 358 s on 16 vCPUs (AMD EPYC).", "rev-vdW-DF2 relaxation of a slab in our DFT code (64 atoms): 21 s on 16 vCPUs (AMD EPYC).", "rev-vdW-DF2 single point on a slab in our DFT code, with a search for lower electronic states, 3 runs (64 to 78 atoms): 12 to 761 s each on 16 vCPUs (AMD EPYC, Intel Xeon).", "r²SCAN+rVV10 single point on a slab in our DFT code, with a search for lower electronic states, 2 runs (64 to 78 atoms): 72 to 84 s each on 16 vCPUs (AMD EPYC).", "optB88-vdW single point on a slab in our DFT code, with a search for lower electronic states, 2 runs (64 to 78 atoms): 21 to 74 s each on 16 vCPUs (AMD EPYC, Intel Xeon).", "RPBE single point on a slab in our DFT code, with a search for lower electronic states, 2 runs (64 to 78 atoms): 18 to 22 s each on 16 vCPUs (AMD EPYC).", "searches for saddles and their ends with a learned potential, and not DFT (78 atoms): 6 s on one shared H100.", "rev-vdW-DF2 force constants of an adsorbate by finite differences in our DFT code, 3 runs (78 atoms): 243 to 1,165 s each on 16 vCPUs (AMD EPYC, Intel Xeon)."]}